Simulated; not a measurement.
{"formula": "AgAlSe2", "space_group": "I-42d", "property": "barrier to an ion's migration", "of": {"ion": "Ag", "charge": 1, "mechanism": "interstitial", "path": "the easiest"}, "method": {"name": "HSE06 in a supercell, on paths from nudged elastic bands in the learned potential PET-MAD", "program": "The DFT code, with UPET 0.3.1 and ASE 3.30 for the paths", "known_error": "In our tests on 21 barriers of charged defects in insulators, nearly all of them vacancies, HSE06 missed the measured one by 0.16 eV on average and was too low in 17, where r²SCAN missed by 0.13 eV."}, "notes": ["The barrier is the least energy, above the lowest form of one isolated interstitial, at which the hops that were found join into an endless path. The energy to make the interstitial, its binding to other defects, and zero-point motion are left out.", "The supercell has 64 atoms and repeats every 12.0 Å, with the crystal's lattice held. The interstitial is made by adding Ag⁺, against a uniform background charge, so no polaron goes with it. The lattice is r²SCAN's, and HSE06's own could give another barrier. The potential has no notion of charge, so its own energies may be those of another charge.", "The potential's own values, the hops' lengths and the size corrections come from structures that the learned potential PET-MAD relaxed and DFT didn't. The potential was trained on r²SCAN, and has no notion of charge.", "Each energy has its own size correction, for the strain between the defect and its periodic copies, which the potential finds in a cell of 320 atoms.", "HSE06 samples the supercell's whole zone with one special k-point.", "Fixed settings of the search for hops, unless a run says otherwise: BFGS relaxes the defect's forms to 0.015 eV/Å or for 150 steps, whichever comes first. A band starts with 5 to 9 images between its ends, and has springs of 1 eV/Å² and the improved tangent. FIRE moves it to 0.3 eV/Å or for 25 steps, and then, with its top image climbing and looser limits for the others, to 0.04 eV/Å or for 80 steps. A band that passes a resting place is split there. A top image that hasn't settled is then moved on its own, by BFGS. A hop is given up if its ends relax to other places, if over 0.12 eV/Å is left on its top image, or if an atom jumps over 2.2 Å between images. In a larger cell BFGS relaxes each form and saddle to 0.01 eV/Å or for 110 steps, with a saddle kept from moving along its band. Any band still running 120 minutes into the search is stopped, and so is any relaxation at 180 minutes.", "Fixed settings of DFT's correction of a hop: it takes up to 10 quasi-Newton steps, which start from the potential's force constants and move no atom over 0.2 Å. They end once the next is predicted to change the energy by under 0.02 eV, or 0.06 after the last that is allowed, and that change is added. A saddle whose first forces reach 0.15 eV/Å (rms) is also tested by a step off it, if any step is left. HSE06 takes its own such steps after the semilocal functional's, from that one's geometry and force constants wherever it has settled the cell.", "The remaining notes are on the crystal's structure and ground state.", "r²SCAN puts Cu's and Ag's filled d levels too high, so such a compound's gap is typically 0.6 to 1.1 eV too narrow, and can close."], "caution": "Some of these results are doubtful; see the notes after them.", "values": {"barrier_eV": 0.03, "path_crosses_the_crystal": "along a, or along a like direction in a separate row", "hops_calculated_in_DFT": [{"between": "form A and form D", "atoms_move_by_Å": [1.57, 0.76], "saddle_above_the_lowest_form_eV": 0.03}, {"between": "form B and form D", "length_Å": 1.35, "saddle_above_the_lowest_form_eV": 0.03}, {"between": "form A and form C", "atoms_move_by_Å": [1.82, 1.58], "saddle_above_the_lowest_form_eV": 0.11}], "energy_above_the_lowest_form_eV": {"form A": 0.0, "form B": 0.01, "form D": 0.02, "form C": 0.08}, "neighbours_of_the_ion_that_moves_farthest": {"at_the_limiting_saddle": "3 Se at 2.51 to 2.82 Å and 1 Ag at 2.71 Å", "nearest_other_atom_there": "Se at 3.00 Å", "nearest_Se_there_had_they_not_moved": "2.24 to 2.83 Å"}, "size_correction_in_the_barrier_eV": -0.01, "by_the_learned_potential_alone": {"barrier_eV": 0.08, "energies_along_the_limiting_hop_without_size_correction_eV": [0.04, 0.05, 0.06, 0.08, 0.09, 0.09, 0.09], "limiting_hop_bows_by_Å": 0.0}}, "structure": {"cell": {"a": 6, "c": 10.939}, "sites": [["Ag", "4a", 0, 0, 0], ["Al", "4b", 0, 0, 0.5], ["Se", "8d", 0.2876, 0.25, 0.125]], "relaxed_in": "r²SCAN", "starting_structure": "a measured one from the Crystallography Open Database"}, "ground_state": {"method": "r²SCAN", "program": "dft", "energy_above_hull_meV_per_atom": 0, "magnetic_order": "none"}, "notes_on_the_results": {"notes": ["As the potential relaxes it, without DFT, the interstitial can rest in several forms. Form A is a pair of Ag atoms 2.75 Å apart, in place of one on a site of Ag. Form B, which is 0.03 eV higher, is a pair of Ag atoms 2.74 Å apart, in place of one on a site of Ag. Form C, which is 0.06 eV higher, is at (0.00, 0.00, 0.23), with 4 Se at 2.66 to 2.70 Å and 3 Al at 3.05 to 3.12 Å. Form D, which is 0.08 eV higher, is at (0.25, 0.31, 0.38), with 6 Se at 2.77 to 3.21 Å, 2 Al at 2.86 Å and 2 Ag at 2.68 Å.", "For 1 of the other forms, DFT's energy is that of a structure which the potential relaxed and DFT didn't, since DFT's forces on it were already small.", "For comparison, r²SCAN by the DFT code puts the limiting saddle 0.03 eV above the same form of the interstitial, with the same correction for the cell's size, where HSE06 has 0.02. The semilocal functional's forces were already small for the interstitial and the saddle, which it left as the potential had relaxed them.", "On the interstitial as the potential had relaxed it, HSE06 found forces of 0.05 eV/Å (rms), and took 1 step, which moved atoms by up to 0.09 Å. On the saddle as the potential had relaxed it, HSE06 found forces of 0.06 eV/Å (rms), and took 1 step, which moved atoms by up to 0.12 Å.", "HSE06's barrier was sought only for the easiest path. In the semilocal functional, the easiest path takes 0.04 eV, and joining hops into one network in all three directions takes 0.07 eV, by a calculation that rests partly on structures which only the potential relaxed.", "In the supercell the potential has 0.09 eV for the saddle that limits its own easiest path, and on the same structures, with no atom moved, a second potential, PET-OMat, has 0.13 eV.", "The search follows a limited number of forms and hops, and can miss a lower path. Of 11 candidate hops, 8 were followed to a saddle, and 1 of those proved to be several hops in a row."]}, "run_times": {"this_property": ["HSE06 single point, 13 runs: from 8 s (8 atoms, 32 k-points) to 4.6 min (65 atoms, 1 k-point, charged cell) on 16 vCPUs, summing to 19 min.", "r²SCAN single point, 9 runs: from 3 s (8 atoms, 32 k-points) to 25 s (65 atoms, 1 k-point, charged cell) on 4 vCPUs (AMD EPYC), summing to 3.2 min.", "The learned potential PET-MAD, relaxations and nudged elastic bands for an interstitial's hops (65 atoms, at least 8 paths, minima and saddles relaxed again with 321 atoms): 2.7 min on 16 vCPUs (Intel Xeon).", "The learned potential PET-MAD, finite-difference Hessian to precondition DFT's steps, 7 runs (65 atoms): 39 to 48 s each on 4 vCPUs (AMD EPYC), summing to 5.3 min.", "Together these used 6.4 vCPU-hours."]}}